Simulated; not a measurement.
{"formula": "YSc5N6", "space_group": "C2/m", "property": "Seebeck coefficient against doping and temperature", "of": {"carriers": "electrons"}, "method": {"name": "Boltzmann equation at a constant relaxation time, on r²SCAN's bands with spin–orbit coupling", "program": "The DFT code and BoltzTraP2 26.3.1", "known_error": "In our tests on 18 doped crystals with gaps under 1 eV in r²SCAN, it missed 76 measured coefficients by 24 μV/K in the median, and nine in ten by under 100."}, "notes": ["BoltzTraP2 interpolated the bands from 518 k-points that symmetry leaves distinct, and misses further points near the edges by about 2 meV.", "The undoped values hang on the gap, and the coefficient above all on the assumption that electrons and holes have the same relaxation time. At 300 K they hold only for a perfect crystal, since a real one's defects can outnumber so few carriers.", "Each mass is that of one parabolic band with as many electrons and the same conductivity or Seebeck coefficient. Those are of the electrons alone, and count the undoped crystal's own among them.", "The values without an axis are for grains of all orientations side by side. In so low a symmetry the axes are the conductivity's principal ones, which are found anew at each doping and temperature.", "While one sign of carrier conducts, the coefficient depends on how the relaxation time changes with energy, and not on its length. The second set of values has scattering in proportion to the density of states, which in doped crystals missed measurements by more, nearly always falling short, and sometimes had the wrong sign.", "The highest power factor is sought among the dopings of 10¹⁷ to 10²¹ per cm³ that give the coefficient the carriers' own sign, and leave the Fermi level within 0.5 eV of the gap.", "Doping only moves the Fermi level in the static crystal's bands, which is crude at 10²¹ per cm³. Phonon drag and polarons are left out, and whether the crystal can be so doped or so heated isn't calculated."], "caution": "Some of these results are doubtful; see the notes after them.", "structure": {"cell": {"a": 5.6, "b": 9.701, "c": 5.595, "beta": 109.46}, "sites": [["Y", "2a", 0, 0, 0], ["Sc", "2d", 0, 0.5, 0.5], ["Sc", "4g", 0, 0.3337, 0], ["Sc", "4h", 0, 0.1689, 0.5], ["N", "4i", 0.2582, 0, 0.7446], ["N", "8j", 0.2434, 0.3284, 0.7453]], "relaxed_in": "r²SCAN", "starting_structure": "a calculated one from the Alexandria database"}, "values": {"net_doping_per_cm3": [1e+18, 1e+19, 1e+20, 1e+21], "seebeck_coefficient_microvolt_per_K": {"300 K": [-450, -257, -96, -23], "600 K": [-254, -334, -164, -47], "900 K": [-116, -220, -207, -69]}, "seebeck_coefficient_with_scattering_by_density_of_states_microvolt_per_K": {"300 K": [-387, -202, -62, -11], "600 K": [-288, -284, -117, -21], "900 K": [-174, -226, -157, -33]}, "seebeck_coefficient_by_axis_microvolt_per_K": {"best conducting": {"300 K": [-446, -254, -95, -25], "600 K": [-262, -333, -163, -49], "900 K": [-123, -224, -208, -73]}, "second": {"300 K": [-445, -253, -95, -25], "600 K": [-259, -332, -162, -48], "900 K": [-117, -220, -204, -69]}, "third": {"300 K": [-461, -266, -98, -19], "600 K": [-241, -338, -166, -42], "900 K": [-107, -216, -210, -65]}}, "conductivity_over_relaxation_time_1e18_per_ohm_m_s": {"300 K": [0.11, 1.1, 11, 80], "600 K": [0.27, 1.1, 10, 78], "900 K": [1.5, 1.8, 9.6, 77]}, "conductivity_over_relaxation_time_by_axis_1e18_per_ohm_m_s": {"best conducting": {"300 K": [0.12, 1.2, 11, 83], "600 K": [0.28, 1.1, 10, 82], "900 K": [1.5, 1.9, 9.9, 80]}, "second": {"300 K": [0.12, 1.2, 11, 81], "600 K": [0.27, 1.1, 10, 80], "900 K": [1.5, 1.8, 9.6, 78]}, "third": {"300 K": [0.1, 1.0, 10, 75], "600 K": [0.26, 1.0, 9.7, 74], "900 K": [1.4, 1.8, 9.4, 72]}}, "undoped_seebeck_coefficient_microvolt_per_K": {"300 K": -257, "600 K": -138, "900 K": -100}, "undoped_seebeck_coefficient_with_scattering_by_density_of_states_microvolt_per_K": {"300 K": -352, "600 K": -216, "900 K": -165}, "undoped_seebeck_coefficient_by_axis_microvolt_per_K": {"best conducting": {"300 K": -293, "600 K": -150, "900 K": -107}, "second": {"300 K": -287, "600 K": -146, "900 K": -102}, "third": {"300 K": -187, "600 K": -119, "900 K": -91}}, "undoped_conductivity_over_relaxation_time_1e18_per_ohm_m_s": {"300 K": 0.0021, "600 K": 0.23, "900 K": 1.4}, "undoped_conductivity_over_relaxation_time_by_axis_1e18_per_ohm_m_s": {"best conducting": {"300 K": 0.0021, "600 K": 0.24, "900 K": 1.5}, "second": {"300 K": 0.0021, "600 K": 0.23, "900 K": 1.4}, "third": {"300 K": 0.002, "600 K": 0.23, "900 K": 1.4}}, "undoped_carriers_of_each_sign_per_cm3": {"300 K": 1.2e+16, "600 K": 1.4e+18, "900 K": 9.4e+18}, "fermi_level_above_the_conduction_band_bottom_eV": {"300 K": [-0.07, 0.0, 0.1, 0.43], "600 K": [-0.16, -0.07, 0.08, 0.42], "900 K": [-0.16, -0.13, 0.04, 0.41]}, "conductivity_mass_in_electron_masses": {"300 K": [0.25, 0.25, 0.27, 0.35], "600 K": [0.27, 0.27, 0.28, 0.36], "900 K": [0.29, 0.29, 0.3, 0.37]}, "seebeck_mass_in_electron_masses": {"300 K": [0.72, 0.72, 0.74, 0.77], "600 K": [0.74, 0.74, 0.75, 0.78], "900 K": [0.75, 0.75, 0.76, 0.79]}, "highest_power_factor_over_relaxation_time_1e10_W_per_m_K2_s": {"300 K": 10, "600 K": 27, "900 K": 48}, "doping_at_that_power_factor_per_cm3": {"300 K": 5e+19, "600 K": 1e+20, "900 K": 3e+20}, "seebeck_coefficient_at_that_power_factor_microvolt_per_K": {"300 K": -132, "600 K": -138, "900 K": -139}, "gap_of_these_bands_eV": 0.37}, "ground_state": {"method": "r²SCAN", "program": "dft", "energy_above_hull_meV_per_atom": 39, "magnetic_order": "none"}, "notes_on_the_results": {"notes": ["The undoped crystal's own electrons and holes change the coefficient by 10 μV/K or more up to 10¹⁹ per cm³ at 600 K and up to 10¹⁹ at 900 K, and the second set's often at heavier doping and lower temperature too. Those values hang on the gap, and on giving electrons and holes the same relaxation time. r²SCAN usually makes a gap too narrow. HSE06 gives these bands a gap of 0.94 eV.", "The bands have a gap of 0.37 eV, against a gap of 0.38 eV without spin–orbit coupling.", "Within 0.3 eV of their bottom, the conduction bands have minima at the zone-boundary point k = (0, 1, 0) (one valley) and at the zone-boundary point k = (0.5, 0.5, −0.5) (2 valleys, 0.01 eV higher). Here k is in the reciprocal axes of the conventional cell. Valleys with a barrier of under 15 meV between them count as one.", "The remaining notes are on the crystal's structure and ground state.", "In r²SCAN, a gap as narrow as this crystal's is often half the real one, or less."]}, "run_times": {"this_property": ["r²SCAN+SOC single point with band energies, 3 runs (12 atoms, 135 k-points): from 18 s (bands at 88 k-points) to 39 s (bands at 260 k-points) on 16 vCPUs (AMD EPYC), summing to 94 s.", "BoltzTraP2, band interpolation and Boltzmann transport (12 atoms, 8 bands, 518 irreducible k-points): 9 s on 4 vCPUs (AMD EPYC).", "BoltzTraP2, band interpolation and search for valleys (12 atoms, 8 bands, 518 irreducible k-points): 6 s on 4 vCPUs (AMD EPYC).", "Together these used 26 vCPU-minutes."]}}